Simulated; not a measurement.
{"property": "formation energy and charge levels of a defect in a 2D semiconductor or insulator", "host": "monolayer MoSSe (Janus 2H)", "formula": "MoSSe", "defect": "Br on a site of Se", "symbol": "Br_Se", "series": ["Atoms on a site of Se, in monolayer MoSSe, with what is put in changing", "Monolayers with Br on the site of an anion, with the host changing"], "method": "Plane-wave PAW DFT in our DFT code, on a free-standing monolayer that repeats only in its plane, with no symmetry and no vibrations. r²SCAN+rVV10 made 65 rough relaxations in a cell of 48 sites at one k-point, from different sites, remade bonds, random moves and net spins, and from the lowest neutral shapes among 120 relaxations in a learned potential. The search had no starts from the learned potential PET-MAD. In 3,051 other cases its starts gave a neutral form over 0.1 eV (4% of a typical gap) below the other first starts' in 1.0%, and such a form of another defect in 2.4%. That test covered only neutral states. r²SCAN+rVV10 relaxed the lowest few at each charge in the main cell of 108 sites at Γ, and HSE06, which has no dispersion here, relaxed the lowest few of those, and each charge's shape at the next. r²SCAN+rVV10 also tried HSE06's lowest. rev-vdW-DF2 relaxed only r²SCAN+rVV10's lowest, or failing that HSE06's. Each of these three functionals has its own lattice, which is held. Forces were brought under 0.025 eV/Å. The charges from −2 to +2 were tried. The screened hybrid is a single point on HSE06's structure. It is r²SCAN with a share of exact exchange that follows the sheet's calculated screening, from 6% at short range to 100% at long range. Spin–orbit coupling is only in the values that name it, which are single points with any moment along the normal. Each listed charge's lowest state in the main cell was tested by our DFT code's search for lower electronic states. A charged cell is corrected to a lone defect by our own form of the dielectric-slab correction (after Komsa and others, Phys. Rev. X 4, 031044), with r²SCAN+rVV10's static polarisabilities and the far atoms' potentials.", "lab_check_and_known_error": "This kind missed its lab check for levels, sites and ionisation energies, and passed it for the type of doping. The levels were measured by tunnelling in Mo and W dichalcogenides on substrates, while these sheets are free, and are themselves uncertain by 0.1 to 0.35 eV. With spin–orbit shifts added, HSE06's one-electron levels missed 21 measured depths by 0.30 eV on average (14% of the gap, against a mark of 10%), mostly by being shallower, and ordered 87% of clearly different pairs rightly. Its charge transition levels missed 12 by 0.29 eV (15%), the screened hybrid's by 0.27 (14%), and both ordered only 55% rightly. HSE06 had the measured type of doping in 24 of 26 cases, and the site, shape or spin in 10 of 14, some of them measured on thicker crystals, and two hosts' ionisation energies missed by 3% on average. Before doubtful measurements were set aside those were 25 of 29, 10 of 15 and, for three hosts, 6%. No formation energy was checked against a measurement. In r²SCAN+rVV10, and mostly in Mo and W dichalcogenides, a cell about twice as large moved formation energies and levels by 0.02 eV on average (under 1% of the mean energy or gap), though a shallow carrier's can move by 0.2. In that functional VASP repeated 49 formation energies to 0.02 eV on average (0.7% of their mean size), and 99 levels to under 0.01 eV (0.3% of the gap). In 59 cases from across this kind, a search with three times the starts found an HSE06 state that was over 0.1 eV lower (4% of a typical gap) at 10 of 195 charges, by up to 0.85 eV, though at none in a Mo or W dichalcogenide.", "definitions": "A defect counts as named while its guests stay near their sites and no other atom leaves its own by most of a bond. Other defects of the same atoms, such as swaps, weren't searched in full. Charge transition levels are thermodynamic, between the lowest shapes and spins found at each charge, and include the weakly screened energy of charging a sheet in vacuum. Of the band gaps, only the screened hybrid's and G₀W₀'s have that energy too, so a level just beyond another method's edge (a negative depth) can be inside a free sheet's gap. The screened hybrid's depths can be a few tenths of an eV too large, as its gap is mostly wider than G₀W₀'s and lacks spin–orbit coupling. A substrate or a dielectric would narrow the gap, and make donors and acceptors shallower. A carrier spreads over the cell if its mean weight on the outer half of the atoms is over 60% of that on all. A charge that is only such a carrier isn't counted, and a method that doesn't hold a charge has no value for its levels. A defect that is positive at mid-gap acts as a donor, and one that is negative as an acceptor, while a neutral one may still be a deep trap. There two charges are given where a level lies within 0.1 eV, and a neutral defect's spread carrier counts as given up. The screening length is 2π times the in-plane polarisability. One-electron levels are Kohn–Sham eigenvalues above that method's valence band, aligned by the far atoms with no charge correction. They're among the ten bands on either side of the last filled one, less those that spread over the cell. Without spin or spin–orbit coupling each holds two electrons. HSE06's solid reservoirs have r²SCAN+rVV10's cells, which are scaled to its own minimum unless they hold layers, chains or molecules. In a limit that is rich in one of the host's elements, the monolayer sets the other's, and no further compound is considered. A method in which the monolayer is unstable against its elements has no such limits. Heights count from the bent sheet, and nearest atoms are in Å from the defect's middle, with z along the normal. Moments are Hirshfeld's. A small v is a vacancy.", "notes": ["At the charge +2, r²SCAN+rVV10 didn't hold a further hole at the defect.", "At the charge -2 the atoms ended in HSE06 as another defect than when neutral, or didn't settle, so the levels and the stable charges leave it out.", "In HSE06 the charge -1 is stable over less than 0.15 eV, which is within the method's error."], "host_values": {"vacuum": "Energies count from the mean of the two faces' vacuum levels. In HSE06 that of the S face, at positive z, lies 0.78 eV above the Se face's.", "lattice_constants_Å": {"HSE06": [3.215], "r²SCAN+rVV10": [3.237], "rev-vdW-DF2": [3.236]}, "bonds_in_HSE06_Å": {"Mo–S": [2.4], "Mo–Se": [2.5]}, "band_gap_eV": {"HSE06": 2.1, "screened hybrid": 2.59, "r²SCAN+rVV10": 1.67, "rev-vdW-DF2": 1.61, "r²SCAN+rVV10 with spin–orbit coupling": 1.6, "G₀W₀ from r²SCAN, on HSE06's structure": 2.33}, "valence_band_from_the_vacuum_eV": {"HSE06": -6.07, "screened hybrid": -6.33, "r²SCAN+rVV10": -5.88, "rev-vdW-DF2": -5.86, "r²SCAN+rVV10 with spin–orbit coupling": -5.82}, "static_screening_length_in_r²SCAN+rVV10_Å": 46.3, "formation_energy_eV_per_formula_unit": {"HSE06": -2.58, "r²SCAN+rVV10": -2.38, "rev-vdW-DF2": -2.23}}, "formation_energy_when_neutral_eV": {"from solid Br (Cmce) and solid Se (P3_121)": {"HSE06": 1.52, "r²SCAN+rVV10": 1.44, "rev-vdW-DF2": 1.48}}, "charge_with_the_Fermi_level_at_mid_gap": {"HSE06": "+1", "screened hybrid": "+1", "r²SCAN+rVV10": "+1", "rev-vdW-DF2": "+1"}, "charges_stable_within_the_gap": {"HSE06": [1, 0, -1], "screened hybrid": [1, 0, -1]}, "charge_transition_levels": [{"transition": "(+1/0)", "from_the_vacuum_eV": {"HSE06": -4.84, "screened hybrid": -4.85, "r²SCAN+rVV10": -4.86, "rev-vdW-DF2": -4.85, "r²SCAN+rVV10 with spin–orbit coupling": -4.86}, "above_the_valence_band_eV": {"HSE06": 1.23, "screened hybrid": 1.49, "r²SCAN+rVV10": 1.02, "rev-vdW-DF2": 1.01, "r²SCAN+rVV10 with spin–orbit coupling": 0.95}, "below_the_conduction_band_eV": {"HSE06": 0.88, "screened hybrid": 1.11, "r²SCAN+rVV10": 0.65, "rev-vdW-DF2": 0.6, "r²SCAN+rVV10 with spin–orbit coupling": 0.64}}, {"transition": "(0/-1)", "from_the_vacuum_eV": {"HSE06": -4.03, "screened hybrid": -4.04, "r²SCAN+rVV10": -4.05, "rev-vdW-DF2": -4.06, "r²SCAN+rVV10 with spin–orbit coupling": -4.05}, "above_the_valence_band_eV": {"HSE06": 2.04, "screened hybrid": 2.29, "r²SCAN+rVV10": 1.83, "rev-vdW-DF2": 1.8, "r²SCAN+rVV10 with spin–orbit coupling": 1.76}, "below_the_conduction_band_eV": {"HSE06": 0.06, "screened hybrid": 0.3, "r²SCAN+rVV10": -0.16, "rev-vdW-DF2": -0.19, "r²SCAN+rVV10 with spin–orbit coupling": -0.17}}], "agreement_of_the_methods": "HSE06, r²SCAN+rVV10 and rev-vdW-DF2 agree on the sign of the formation energy from the elements, and span 0.08 eV, or 5% of the largest. HSE06, screened hybrid, r²SCAN+rVV10 and rev-vdW-DF2 agree on its charge at mid-gap. From the vacuum, the 4 functionals' (+1/0) levels span 0.02 eV, or 1% of HSE06's gap. From the vacuum, the 4 functionals' (0/-1) levels span 0.03 eV, or 1% of HSE06's gap.", "states": [{"charge": 1, "method": "HSE06", "net_spin_μB": 0, "structure": "One Br lies 0.08 Å outwards from a site of Se, with 3 Mo at 2.56 Å.", "Bader_charges_e": ["Br -0.40"], "one_electron_levels_in_the_gap_eV": {"HSE06": ["1.97 (×2): empty, 74% on Mo, 11% on S, 10% on Se, 5% on Br"], "r²SCAN+rVV10 with spin–orbit coupling": ["1.42 (×4): empty"]}, "charge_correction_eV": 0.75, "nearest_atoms": ["Br 0.00 0.00 -1.70", "Mo 0.00 -1.87 0.04", "Mo -1.62 0.94 0.04", "Mo 1.62 0.94 0.04", "S 0.00 0.00 1.53", "Se 1.62 -2.81 -1.62", "Se 3.24 0.00 -1.62", "Se -3.24 0.00 -1.62", "Se -1.62 2.81 -1.62", "Se 1.62 2.81 -1.62", "Se -1.62 -2.81 -1.62"]}, {"charge": 0, "method": "HSE06", "net_spin_μB": 1, "structure": "One Br lies 0.25 Å outwards and 0.12 Å sideways from a site of Se, with 3 Mo at 2.61 (×2) and 2.89 Å.", "largest_moments_μB": ["Mo 0.73", "Br 0.10", "Mo 0.09", "Mo 0.09", "Mo -0.06", "Mo -0.06"], "Bader_charges_e": ["Br -0.46"], "one_electron_levels_in_the_gap_eV": {"HSE06": ["0.88: up, filled, 62% on Mo, 13% on Br, 12% on S, 12% on Se"], "r²SCAN+rVV10 with spin–orbit coupling": ["1.01: filled", "1.52: empty"]}, "nearest_atoms": ["Br 0.00 0.00 -1.87", "Mo -0.10 -1.80 0.01", "Mo 1.51 0.99 0.01", "Mo -1.78 1.03 0.17", "S -0.10 0.06 1.53", "Se 1.52 -2.75 -1.63", "Se 3.14 0.06 -1.63", "Se -1.73 2.84 -1.57", "Se -3.32 0.08 -1.57", "Se 1.50 2.88 -1.63", "Se -1.74 -2.74 -1.63"]}, {"charge": -1, "method": "HSE06", "net_spin_μB": 2, "structure": "One Br lies 0.49 Å outwards and 0.17 Å sideways from a site of Se, with 3 Mo at 2.68 and 3.02 (×2) Å.", "largest_moments_μB": ["Mo 0.81", "Mo 0.81", "Mo 0.24", "Br 0.19", "Mo -0.12", "Mo -0.08", "Mo -0.08"], "Bader_charges_e": ["Br -0.52"], "one_electron_levels_in_the_gap_eV": {"HSE06": ["0.91: up, filled, 64% on Mo, 12% on S, 12% on Se, 11% on Br", "1.01: up, filled, 60% on Mo, 15% on Br, 13% on Se, 12% on S", "0.08: down, filled, 67% on Mo, 21% on S, 11% on Se", "0.15: down, filled, 65% on Mo, 24% on S, 10% on Se"], "r²SCAN+rVV10 with spin–orbit coupling": ["0.12: filled", "1.08: filled", "1.14: filled"]}, "charge_correction_eV": 0.75, "nearest_atoms": ["Br 0.00 0.00 -2.10", "Mo 1.46 0.84 -0.02", "Mo -0.16 -2.00 0.16", "Mo -1.81 0.86 0.16", "S -0.13 -0.08 1.54", "Se 3.11 -0.09 -1.64", "Se 1.48 2.74 -1.64", "Se -1.76 2.68 -1.58", "Se 1.44 -2.87 -1.57", "Se -3.35 -0.09 -1.58", "Se -1.75 -2.86 -1.58"], "next_states_found": [{"higher_by_eV": {"HSE06": 0.06}, "net_spin_μB": 0, "structure": "One Br lies 0.54 Å outwards and 0.18 Å sideways from a site of Se, with 3 Mo at 2.69 and 3.06 (×2) Å. Its moments are opposed (a broken-symmetry state), so this isn't a true gap between multiplets."}, {"higher_by_eV": {"HSE06": 0.23}, "net_spin_μB": 0, "structure": "One Br lies 0.48 Å outwards and 0.26 Å sideways from a site of Se, with 3 Mo at 2.67 (×2) and 3.22 Å."}]}], "run_times": ["r²SCAN+rVV10 single point in our DFT code (48 atoms): 18 s on 4 vCPUs (AMD EPYC).", "r²SCAN+rVV10 rough relaxations of the search, up to eight in turn, in our DFT code, 19 runs (48 atoms): 32 to 9,328 s each on 4 vCPUs (AMD EPYC 9755).", "relaxations with a learned potential, and not DFT (48 atoms): 5 s on one shared H100.", "r²SCAN+rVV10 single point in our DFT code, 6 runs (108 atoms): 32 to 166 s each on 16 vCPUs (AMD EPYC, AMD EPYC 9755, Intel Xeon 6975P-C).", "r²SCAN+rVV10 relaxation in our DFT code, 9 runs (108 atoms): 89 to 5,334 s each on 16 vCPUs (AMD EPYC 9755).", "HSE06 single point in our DFT code (108 atoms): 18 s on one H200.", "HSE06 relaxation in our DFT code, 13 runs (108 atoms): 12 to 162 s each on one H100.", "HSE06 search for a lower electronic state in our DFT code, 5 runs (108 atoms): 35 to 55 s each on one H100.", "r²SCAN+rVV10 search for a lower electronic state in our DFT code, 5 runs (108 atoms): 306 to 906 s each on 16 vCPUs (AMD EPYC 9755, Intel Xeon 6975P-C, Intel Xeon Platinum 8375C).", "screened hybrid single point in our DFT code (108 atoms): 24 s on one H200.", "screened hybrid single point with a search for a lower electronic state in our DFT code, 4 runs (108 atoms): 37 to 99 s each on one H100.", "rev-vdW-DF2 single point in our DFT code (108 atoms): 30 s on 16 vCPUs (AMD EPYC).", "rev-vdW-DF2 relaxation with a search for a lower electronic state in our DFT code, 4 runs (108 atoms): 101 to 407 s each on 16 vCPUs (AMD EPYC 9755, Intel Xeon 6975P-C, Intel Xeon Platinum 8488C).", "r²SCAN+rVV10 spin–orbit single point in our DFT code (108 atoms): 14 s on one H200.", "r²SCAN+rVV10 spin–orbit single point with a search for a lower electronic state in our DFT code, 4 runs (108 atoms): 20 to 41 s each on one H100."]}